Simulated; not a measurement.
{"formula": "LaLuO3", "space_group": "Pnma", "property": "lattice thermal conductivity", "of": {"temperature_K": 300}, "method": {"name": "the phonons' Boltzmann equation with three-phonon, four-phonon and isotope scattering, and wave-like tunnelling between branches, on forces from r²SCAN", "program": "The DFT code, phono3py 4.13 and FourPhonon 1.3, with our own scripts for the force constants", "known_error": "In our test of r²SCAN near 300 K on 7 crystals with such strongly damped phonons, it was typically a factor of 1.4 from the measured value, and mostly too low."}, "notes": ["The crystal is taken as perfectly ordered, and any mixing of its elements on one kind of site, as in a solid solution, would usually lower the conductivity, and greatly if their masses differ widely.", "The conductivity is a mean over directions, for the perfect lattice as it is at 0 K, whether or not that survives to this temperature.", "The force constants were fitted to the forces in 70 randomly displaced supercells, with Born charges found by perturbation theory with r²SCAN.", "The strongest bonds set the cubic forces' share, which says little of a loosely held atom.", "The carriers' medians are weighted by the heat that each mode carries, and that of the free path needn't be the product of the other two. These medians follow whichever modes still carry the heat, so more scattering can raise them.", "Branches are counted from the lowest at each wavevector.", "The phonons' mesh has 315 wavevectors, and a listed mode's share of the heat is that of all its equivalent wavevectors together. The modes nearest Γ also stand for the longer waves that the mesh misses, so their shares, and those of the lowest frequencies, depend on the mesh. The four-phonon rates are sampled at random, so the lifetime and share of a mode that is scattered mostly that way can be far off.", "Tunnelling between branches is in the conductivity, and is left out of the shares of the heat and of the medians. Tunnelling isn't calculated again for any figure in grains, with one isotope or without four-phonon scattering.", "The grains' walls are taken to scatter every phonon.", "Wavevectors q are in the reciprocal axes of the conventional cell.", "The remaining notes are on the crystal's structure and ground state.", "The gap in r²SCAN is typically 20 to 30% too narrow, by our tests."], "caution": "Some of these results are doubtful; see the notes after them.", "values": {"conductivity_W_per_m_K": 2.8, "conductivity_by_axis_W_per_m_K": {"a": 2.9, "b": 2.9, "c": 2.7}, "isotopically_pure_conductivity_W_per_m_K": 2.8, "conductivity_in_100_nm_grains_W_per_m_K": 2.0, "lattice_thermal_diffusivity_mm2_per_s": 1.2, "isochoric_heat_capacity_MJ_per_m3_K": 2.39, "heat_carriers": {"median_free_path_nm": 35, "median_speed_km_per_s": 2.7, "median_lifetime_ps": 12, "percent_of_heat_capacity_that_carries_half_the_heat": 0.36}, "frequency_below_which_heat_is_carried_cm-1": {"50%": 48, "90%": 214}, "percent_of_heat_by_frequency_cm-1": {"0 to 50": 52, "50 to 100": 24, "100 to 150": 9, "150 to 200": 4, "200 to 250": 2, "250 to 300": 3, "300 to 350": 2, "over 350": 4}, "percent_of_heat_by_branch": {"1": 21, "2": 21, "3": 29, "4": 1, "5": 1, "6": 1, "7 to 60": 27}, "modes_that_carry_the_most_heat": [{"branch": 3, "at": "q = (1/7, 0, 0)", "equivalent_wavevectors": 2, "frequency_cm-1": 45, "speed_km_per_s": 5.4, "lifetime_ps": 34, "percent_of_heat": 7.6}, {"branch": 3, "at": "q = (0, 1/5, 0)", "equivalent_wavevectors": 2, "frequency_cm-1": 40, "speed_km_per_s": 4.8, "lifetime_ps": 29, "percent_of_heat": 5.1}, {"branch": 1, "at": "q = (0, 0, 1/9)", "equivalent_wavevectors": 2, "frequency_cm-1": 19, "speed_km_per_s": 2.9, "lifetime_ps": 95, "percent_of_heat": 4.4}, {"branch": 3, "at": "q = (1/7, 1/5, 0)", "equivalent_wavevectors": 4, "frequency_cm-1": 61, "speed_km_per_s": 5.1, "lifetime_ps": 12, "percent_of_heat": 4.0}, {"branch": 1, "at": "q = (0, 1/5, 0)", "equivalent_wavevectors": 2, "frequency_cm-1": 24, "speed_km_per_s": 2.9, "lifetime_ps": 60, "percent_of_heat": 3.9}, {"branch": 3, "at": "q = (0, 1/5, 1/9)", "equivalent_wavevectors": 4, "frequency_cm-1": 54, "speed_km_per_s": 5.0, "lifetime_ps": 12, "percent_of_heat": 3.6}, {"branch": 3, "at": "q = (0, 0, 1/9)", "equivalent_wavevectors": 2, "frequency_cm-1": 36, "speed_km_per_s": 5.5, "lifetime_ps": 19, "percent_of_heat": 3.1}, {"branch": 2, "at": "q = (1/7, 1/5, 1/9)", "equivalent_wavevectors": 8, "frequency_cm-1": 37, "speed_km_per_s": 2.7, "lifetime_ps": 17, "percent_of_heat": 2.6}], "heat_capacity_weighted_anharmonic_linewidth_percent_of_frequency": 4.1, "cubic_forces_at_classical_thermal_displacements_percent_of_harmonic": 15, "four_phonon_percent_of_heat_carrying_phonons_scattering": 19, "tunnelling_percent_of_conductivity": 16}, "structure": {"cell": {"a": 6.007, "b": 8.373, "c": 5.819}, "sites": [["La", "4c", 0.049, 0.25, 0.4856], ["Lu", "4a", 0, 0, 0], ["O", "4c", 0.4496, 0.25, 0.6199], ["O", "8d", 0.1964, 0.5637, 0.6947]], "relaxed_in": "r²SCAN", "starting_structure": "a calculated one from the Materials Project"}, "ground_state": {"method": "r²SCAN", "program": "dft", "energy_above_hull_meV_per_atom": 0, "magnetic_order": "none"}, "notes_on_the_results": {"notes": ["The conductivity would be 22% higher without four-phonon scattering, and unchanged in the relaxation-time approximation.", "Our own correction for the longest sound waves, which phono3py's mesh samples poorly, gives 17% of the conductivity.", "At 300 K its phonons are strongly damped. Heat then also shifts their frequencies, which is left out, and can change the value by a third or more.", "A separate calculation of its harmonic spectrum, by frozen waves, found no imaginary mode at its own wavevectors."]}, "run_times": {"this_property": ["Drawing of randomly displaced supercells: 2 s on 4 vCPUs (AMD EPYC).", "r²SCAN single point, 64 runs: from 14 s (60 atoms, 6 k-points) to 2.2 min (100 atoms, 2×2×2 k-mesh) on 16 vCPUs, summing to 42 min.", "r²SCAN single point, 10 runs: from 26 s (60 atoms, 4 k-points) to 32 s (80 atoms, 2 k-points) on 4 vCPUs (AMD EPYC), summing to 4.9 min.", "r²SCAN DFPT permittivity and Born charges with their ground state (20 atoms, 36 k-points, 144-point k-mesh for the field's response in a reduced basis): 2.5 min on 16 vCPUs (AMD EPYC).", "phono3py and FourPhonon, phonon Boltzmann transport with three-phonon scattering and randomly sampled four-phonon processes, after a fit of force constants to given forces (20 atoms, 315 three-phonon q-points): 4.5 min on 16 vCPUs (Intel Xeon).", "Together these used 13 vCPU-hours."]}}